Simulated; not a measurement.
{"series": "Loss of OEt from Mo(OEt)ₙ as a radical, in the gas", "what_changes": "the number of ligands, n", "about": "These values are gathered from the members' own records, and the series may have further members that aren't given here. A pair of members is compared in the methods that have both. The methods disagree on it if two put it in opposite orders, each by more than any stated margin, and it's otherwise too close to tell if one is within that margin. Signs are counted likewise. A percentage is null where the mean size is within the margin. Agreement between methods doesn't show that they're right.", "quantities": [{"quantity": "the reaction's enthalpy at 298 K, in kJ/mol", "methods_and_checks": ["Single points, in Gaussian bases, on PBE0-D3(BJ) structures, with shared vibrational and spin–orbit terms. CCSD(T) is in a triple-zeta basis, with MP2's correction to quadruple zeta. A member may never have been made. The check that follows covers only the members that are marked as within it. On 30 measured transition metals' bond enthalpies (nearly all to F, Cl or methyl, and none of them to Zr or Hf), ωB97M-V is off by a mean of 18 kJ/mol (4.8%), and passes the marks that were set beforehand."], "members": [{"member": "Mo(OEt)6", "ωB97M-V": 201.8, "PBE0-D3(BJ)": 202.0, "r²SCAN-D4": 245.8, "ωB97M(2)": 237.2}, {"member": "Mo(OEt)5", "ωB97M-V": 290.6, "PBE0-D3(BJ)": 288.1, "r²SCAN-D4": 311.5, "ωB97M(2)": 320.8}, {"member": "Mo(OEt)4", "ωB97M-V": 309.1, "PBE0-D3(BJ)": 297.6, "r²SCAN-D4": 310.9, "ωB97M(2)": 324.7}], "agreement": {"margin": 4.0, "all methods": {"on_each_member's_sign": {"agree": 3, "disagree": 0}, "on_each_pair's_order": {"agree": 2, "disagree": 0, "too_close_to_tell": 1}}, "PBE0-D3(BJ) against ωB97M-V": {"on_each_member's_sign": {"agree": 3, "disagree": 0}, "on_each_pair's_order": {"agree": 3, "disagree": 0}, "mean_difference": -4.6, "mean_absolute_difference_as_percent_of_the_mean_size": 1.8, "mean_absolute_difference_in_changes_between_members_as_percent_of_their_mean_size": 10.9}, "r²SCAN-D4 against ωB97M-V": {"on_each_member's_sign": {"agree": 3, "disagree": 0}, "on_each_pair's_order": {"agree": 2, "disagree": 0, "too_close_to_tell": 1}, "mean_difference": 22.2, "mean_absolute_difference_as_percent_of_the_mean_size": 8.3, "mean_absolute_difference_in_changes_between_members_as_percent_of_their_mean_size": 39.3}, "ωB97M(2) against ωB97M-V": {"on_each_member's_sign": {"agree": 3, "disagree": 0}, "on_each_pair's_order": {"agree": 2, "disagree": 0, "too_close_to_tell": 1}, "mean_difference": 27.1, "mean_absolute_difference_as_percent_of_the_mean_size": 10.1, "mean_absolute_difference_in_changes_between_members_as_percent_of_their_mean_size": 18.5}}}, {"quantity": "the length of the bond that breaks, in Å", "methods_and_checks": ["Relaxed in PBE0-D3(BJ), in the DFT code. On 33 measured gas-phase bond lengths, PBE0-D3(BJ) is off by a mean of 0.009 Å (0.5%), and passes the marks that were set beforehand."], "members": [{"member": "Mo(OEt)6", "PBE0-D3(BJ)": 1.899}, {"member": "Mo(OEt)5", "PBE0-D3(BJ)": 1.926}, {"member": "Mo(OEt)4", "PBE0-D3(BJ)": 1.939}]}]}